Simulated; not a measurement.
{"formula": "Pd2Pt3Sb2", "space_group": "C2/m", "property": "electric field gradients and quadrupole couplings", "method": {"name": "r²SCAN", "program": "our DFT code", "known_error": "These runs use's own PAW data, which differ from the ground state's."}, "notes": ["The gradients are for atoms at rest. Vzz is the tensor's principal value of largest size. A coupling is the size of eQVzz/h, for the isotope's tabulated quadrupole moment Q (Stone, IAEA, INDC(NDS)-0833, 2021). A site's number counts its element's sites in the structure's order.", "Spin–orbit coupling is left out, which can move the gradients at and beside Pt and Sb. In our tests it moved some heavy elements' by next to nothing, and Bi's in Bi₂Se₃ by over half."], "caution": "Some of these results are doubtful; see the notes after them.", "values": {"sites": {"Pd": {"Vzz_1e21_V_per_m2": -4.65, "asymmetry": 0.53, "isotope": "105Pd", "quadrupole_coupling_size_MHz": 74.3, "highest_NQR_line_MHz": 21.2}, "Pt1": {"Vzz_1e21_V_per_m2": -17.2, "asymmetry": 0.89, "Vzz_axis": "at 42° to its shortest bond (to Pt)"}, "Pt2": {"Vzz_1e21_V_per_m2": -15.5, "asymmetry": 0.36, "Vzz_axis": "towards a neighbouring Pt"}, "Sb": {"Vzz_1e21_V_per_m2": -2.82, "asymmetry": 0.48, "isotope": "121Sb", "quadrupole_coupling_size_MHz": 37.0, "highest_NQR_line_MHz": 10.7}}}, "structure": {"cell": {"a": 9.584, "b": 3.758, "c": 7.93, "beta": 118.59}, "sites": [["Pd", "4i", 0.3327, 0, 0.1431], ["Pt", "2a", 0, 0, 0], ["Pt", "4i", 0.0558, 0, 0.374], ["Sb", "4i", 0.2955, 0, 0.7317]], "relaxed_in": "r²SCAN", "starting_structure": "a calculated one from the Alexandria database"}, "ground_state": {"method": "r²SCAN", "program": "our DFT code", "energy_above_hull_meV_per_atom": 105, "magnetic_order": "none"}, "notes_on_the_results": {"notes": ["By Löwdin's projections in our DFT code, Pt1's d orbitals hold 9.12 electrons, and dxy + dx²−y² − (dxz + dyz)/2 − dz² is −0.09, with z along the axis of Vzz; Pt2's d orbitals hold 9.10 electrons, and dxy + dx²−y² − (dxz + dyz)/2 − dz² is +0.11, with z along the axis of Vzz. These counts move charge from anions to cations, so they compare only between sites with like neighbours, and to about 0.03 electron. A positive imbalance makes Vzz more positive, but uneven p orbitals, which aren't counted, often outweigh it.", "The gradient at Pd, Pt1 and Pt2 is what is left of large parts that cancel. In our repeats of gradients over 0.3 × 10²¹ V/m² that passed our other checks, our DFT code's and VASP's sizes differed by over a quarter at 3 of 36 sites of Pd.", "At Pd and Sb, a coarser mesh of k-points may change the gradient by up to a quarter, or by 0.04 × 10²¹ V/m² where it is small.", "We haven't compared a gradient at Pt1 and Pt2 with measurement, so the known error doesn't cover it.", "Where the asymmetry is near 1, Vzz's sign and axis say little.", "The remaining notes are on the crystal's structure and ground state.", "Started from a learned potential's guess instead, DFT relaxes the crystal into another form, with space group C2/m and 17.76 Å³ per atom, which is 39 meV per atom lower, and which the energy above the hull doesn't count."]}, "run_times": {"this_property": ["Our DFT code, r²SCAN single point with electric field gradients (7 atoms, 3,267 k-points): 1.7 min on 16 vCPUs (Intel Xeon).", "Our DFT code, r²SCAN single point with electric field gradients on a coarser k-mesh as a check (7 atoms, 1,701 k-points): 2.6 min on 4 vCPUs (Intel Xeon).", "Our DFT code, r²SCAN single point (7 atoms, 800 k-points): 14 s on 16 vCPUs (AMD EPYC).", "Together these used 41 vCPU-minutes."]}}